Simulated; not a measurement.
{"formula": "Co2Zn11", "space_group": "I-43m", "property": "optical response and colour of a metal", "method": {"name": "r²SCAN", "program": "dft", "known_error": "In our tests on 21 metals, its reflectance near 633 nm missed the measured one by 4 percentage points in the median, but by 19 to 28 in copper, TiN and AuAl₂, and in an earlier test by 38 in VN."}, "notes": ["The spectrum is that of independent particles, without local fields or spin–orbit coupling. The free electrons' damping isn't calculated, but taken as 0.1 eV. The transitions between bands are smeared by 0.1 eV, and their lifetimes, which would smooth peaks and dips, are left out.", "A reflectance is a flat surface's at normal incidence, and the colour is that of its mirror reflection in daylight. They and ε are means over polarisations. The film is free-standing and has that mean ε, and the sunlight is AM1.5G. The sphere is far smaller than the wavelength, and a value for a range is a mean over photon energy. The dip is the lowest clear local minimum from 390 to 750 nm, and its place is only rough.", "These are the figures of the magnetic order that is given, and can change much with that order. The plasma energy and colour can be far off if the moments are false.", "The lowest plasmon is taken as the first energy at which ε₁ rises through zero with an ε₂ under 2, or under 5 if that zero is sharp. The strongest peak of energy loss can lie far higher. Over 8 eV ε₁ often grazes zero, so the plasmon can be many eV wide, and another zero could have counted. Its energy hasn't been tested against measurement.", "The remaining notes are on the crystal's structure and ground state.", "r²SCAN can give a metal moments that are too large, or that the real one lacks, and can choose the wrong order."], "structure": {"cell": {"a": 8.837}, "sites": [["Co", "8c", 0.1727, 0.1727, 0.1727], ["Zn", "8c", 0.3964, 0.3964, 0.3964], ["Zn", "12e", 0.3552, 0, 0], ["Zn", "24g", 0.1949, 0.1949, 0.4524]], "relaxed_in": "r²SCAN", "starting_structure": "a measured one from the Crystallography Open Database"}, "values": {"unscreened_plasma_energy_of_free_electrons_eV": 3.56, "lowest_plasmon_eV": 13.28, "interband_onset_eV": null, "reflectance_percent": {"450 nm": 61, "550 nm": 59, "633 nm": 60, "650 nm": 60}, "permittivity_at_633_nm": {"ε1": 6.7, "ε2": 36}, "dip_in_reflectance": {"wavelength_nm": 540, "reflectance_percent": 59}, "interband_ε2": {"0.5 eV": 29, "0.75 eV": 30, "1 eV": 27, "1.25 eV": 30, "1.5 eV": 45, "2 eV": 36, "3 eV": 26, "5 eV": 5.8}, "colour_CIELAB": {"L*": 82, "a*": 1, "b*": -1, "C*": 2}, "sunlight_absorbed_by_an_opaque_piece_percent": 40, "daylight_through_a_10_nm_film_percent": 13, "absorption_of_a_small_sphere_in_water_um2_per_um3": {"400 to 700 nm": 8.4, "700 to 1350 nm": 2.9}, "mean_interband_ε2_from_800_to_2500_nm": 32}, "ground_state": {"method": "r²SCAN", "program": "dft", "energy_above_hull_meV_per_atom": 0, "magnetic_order": "ferromagnetic"}, "notes_on_the_results": {"notes": ["The mean ε₁ first rises through zero at 0.58 eV, but with an ε₂ of 35 that is too damped to count as a plasmon. The lowest zero that is sharp, or has little loss, is the plasmon at 13.28 eV.", "Up to 8 eV, the mean ε₂ of the transitions between bands has a local peak of 45 at 1.5 eV. It is already over 1 at 0.3 eV, the lowest energy that is looked at, so no onset is given. A clear window, in which it stays under 1 just above the plasmon, is looked for only where the plasmon lies under 5 eV.", "The absorption of a small sphere of it in water has no strong, clear peak between 0.5 and 5 eV, but rises to 59 μm² per μm³ by 5 eV. The sphere's plasmon needs ε₁ near −3.5 and a small ε₂."]}, "run_times": {"this_property": ["r²SCAN single point with independent-particle optics (26 atoms, 256 k-points, 128 empty bands, spin-polarised): 58 min on 16 vCPUs (AMD EPYC)."]}}